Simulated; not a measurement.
{"formula": "SrP4", "space_group": "P2_1/c", "property": "electric field gradients and quadrupole couplings", "method": {"name": "r²SCAN+rVV10", "program": "dft", "known_error": "In our tests on 74 crystals, 83 quadrupole couplings of various elements lay typically 10% from the measured ones, and within 25% four times in five, though small ones can be far off."}, "notes": ["The gradients are for atoms at rest. Vzz is the tensor's principal value of largest size. A coupling is the size of eQVzz/h, for the isotope's tabulated quadrupole moment Q (Stone, IAEA, INDC(NDS)-0833, 2021). A site's number counts its element's sites in the structure's order."], "caution": "The crystal's structure or ground state is in some doubt; see the notes after the results.", "values": {"sites": {"Sr": {"Vzz_1e21_V_per_m2": 8.18, "asymmetry": 0.64, "Vzz_axis": "at 80° to its shortest bond (to P)", "isotope": "87Sr", "quadrupole_coupling_size_MHz": 60.3, "highest_NQR_line_MHz": 9.71}, "P1": {"Vzz_1e21_V_per_m2": -11.7, "asymmetry": 0.79}, "P2": {"Vzz_1e21_V_per_m2": -8.84, "asymmetry": 0.14}}}, "structure": {"cell": {"a": 6.064, "b": 5.286, "c": 7.908, "beta": 98.25}, "sites": [["Sr", "2a", 0, 0, 0], ["P", "4e", 0.3051, 0.2032, 0.7635], ["P", "4e", 0.4076, 0.5907, 0.102]], "relaxed_in": "r²SCAN+rVV10", "starting_structure": "a calculated one from the Alexandria database"}, "ground_state": {"method": "r²SCAN+rVV10", "program": "dft", "energy_above_hull_meV_per_atom": 81, "magnetic_order": "none"}, "notes_on_the_results": {"notes": ["The remaining notes are on the crystal's structure and ground state.", "In r²SCAN+rVV10, a gap as narrow as this crystal's is often half the real one, or less."]}, "run_times": {"this_property": ["r²SCAN+rVV10 single point with electric field gradients (10 atoms, 150 k-points): 15 s on 4 vCPUs (AMD EPYC)."]}}